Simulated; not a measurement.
{"formula": "MgCr2O2(PO4)2", "space_group": "Fddd", "property": "plasma frequency and Fermi velocity", "method": {"name": "r²SCAN+U (U = 1 eV on Cr)", "program": "The DFT code and BoltzTraP2 26.3.1", "known_error": "In our tests on 28 metals, its plasma frequencies missed the measured ones by 13% in the median and were mostly too high, most of all in the magnets Fe and FeSn, at 1.7 and 2.6 times the measured."}, "notes": ["BoltzTraP2 interpolated the bands from 2189 irreducible k-points. The sums over the Fermi surface are at 300 K, without spin–orbit coupling. The plasma frequency is Drude's, unscreened. All electrons are taken to have one mean free path λ, which isn't calculated. Correlations that make electrons heavier are left out.", "These figures depend on the U, and this method can leave a real Mott insulator metallic.", "These are the figures of the magnetic order that is given, and can change much with that order.", "The remaining notes are on the crystal's structure and ground state.", "r²SCAN+U can choose the wrong magnetic order, or give one to a crystal that really has none."], "caution": "The crystal's structure or ground state is in some doubt; see the notes after the results.", "values": {"plasma_frequency_eV": 1.9, "rms_fermi_velocity_1e5_m_per_s": 4.13, "resistivity_times_mean_free_path_1e-16_ohm_m2": 60.1, "lowest_plasma_frequency_eV": 1.08, "highest_plasma_frequency_eV": 2.61, "resistivity_times_mean_free_path_along_best_axis_1e-16_ohm_m2": 35.3, "resistivity_times_mean_free_path_along_worst_axis_1e-16_ohm_m2": 107, "spin_polarisation_of_current_percent": 100}, "structure": {"origin_choice": 2, "cell": {"a": 7.047, "b": 11.063, "c": 15.775}, "sites": [["Mg", "8a", 0.125, 0.125, 0.125], ["Cr", "16d", 0.5, 0.5, 0.5], ["P", "16g", 0.125, 0.125, 0.3334], ["O", "16g", 0.125, 0.125, 0.5432], ["O", "32h", 0.0469, 0.3647, 0.5251], ["O", "32h", 0.098, 0.0124, 0.8595]], "relaxed_in": "r²SCAN+U (U = 1 eV on Cr)", "starting_structure": "a calculated one from the Materials Project"}, "ground_state": {"method": "r²SCAN+U", "program": "dft", "energy_above_hull_meV_per_atom": 83, "magnetic_order": "ferromagnetic", "kind_of_order_is_decided_in_this_method": false}, "notes_on_the_results": {"notes": ["The plasma frequency is 2.61 eV along b, 1.68 along a and 1.08 along c, with a root mean square of 1.90.", "The resistivity times λ is 35.3 × 10⁻¹⁶ Ω m² along b, 81.6 along a and 107 along c, with a harmonic mean of 60.1.", "The mean plasma frequency is 1.90 eV for the majority spin and 0.00 eV for the minority spin, which add in squares. In these sums the two spins have 0.08 and 0.00 states per eV and atom. With one relaxation time, the current's spin polarisation is 100%, in favour of the majority spin.", "The remaining notes are on the crystal's structure and ground state.", "The search of magnetic orders also led to another form, with space group Fdd2 and 10.32 Å³ per atom, which is 4 meV per atom lower.", "Another structure of this formula, one from the Materials Project in space group P1, lies 47 meV per atom below the crystal.", "The magnetic order is undecided, since the lowest states are too close to rank with confidence.", "The ground state's Fermi level lies about 1.2 eV below a gap of about 0.6 eV, with 4 holes between them for every 30 atoms.", "The crystal comes out as a metal with its U, which suits insulators: a U favours moments, and an order of charges or orbitals that would open a gap can be missed."]}, "run_times": {"this_property": ["r²SCAN+U single point with band energies, 15 runs (30 atoms, 360 k-points, spin-polarised): from 56 s (bands at 365 k-points) to 4.0 min (bands at 320 k-points) on 16 vCPUs, summing to 27 min.", "BoltzTraP2, band interpolation and Boltzmann transport, 5 runs (30 atoms): from 3 s (7 bands, 48 irreducible k-points) to 41 s (8 bands, 2,189 irreducible k-points) on 4 vCPUs (AMD EPYC), summing to 60 s.", "Together these used 7.2 vCPU-hours."]}}